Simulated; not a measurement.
{"formula": "Ni5IrGa6", "space_group": "C2/m", "property": "optical response and colour of a metal", "method": {"name": "r²SCAN", "program": "dft", "known_error": "In our tests on 21 metals, its reflectance near 633 nm missed the measured one by 4 percentage points in the median, but by 19 to 28 in copper, TiN and AuAl₂, and in an earlier test by 38 in VN."}, "notes": ["The spectrum is that of independent particles, without local fields or spin–orbit coupling. The free electrons' damping isn't calculated, but taken as 0.1 eV. The transitions between bands are smeared by 0.1 eV, and their lifetimes, which would smooth peaks and dips, are left out.", "A reflectance is a flat surface's at normal incidence, and the colour is that of its mirror reflection in daylight. They and ε are means over polarisations. The film is free-standing and has that mean ε, and the sunlight is AM1.5G. The sphere is far smaller than the wavelength, and a value for a range is a mean over photon energy.", "The lowest plasmon is taken as the first energy at which ε₁ rises through zero with an ε₂ under 2, or under 5 if that zero is sharp. The strongest peak of energy loss can lie far higher. Over 8 eV ε₁ often grazes zero, so the plasmon can be many eV wide, and another zero could have counted. Its energy hasn't been tested against measurement."], "values": {"unscreened_plasma_energy_of_free_electrons_eV": 5.09, "least_unscreened_plasma_energy_over_polarisations_eV": 4.64, "polarisation_of_plasmon_and_onset": "in the direction in which the crystal conducts best", "lowest_plasmon_eV": 18.58, "interband_onset_eV": null, "reflectance_percent": {"450 nm": 45, "550 nm": 43, "633 nm": 45, "650 nm": 46}, "permittivity_at_633_nm": {"ε1": -0.47, "ε2": 11}, "interband_ε2": {"0.5 eV": 91, "0.75 eV": 40, "1 eV": 20, "1.25 eV": 12, "1.5 eV": 9.4, "2 eV": 11, "3 eV": 10, "5 eV": 12}, "plasmonic_quality_−ε1/ε2_at_633_nm": 0.04, "colour_CIELAB": {"L*": 72, "a*": 2, "b*": -1, "C*": 2}, "sunlight_absorbed_by_an_opaque_piece_percent": 40, "daylight_through_a_10_nm_film_percent": 36, "width_of_hyperbolic_range_eV": 0.0, "absorption_of_a_small_sphere_in_water_um2_per_um3": {"400 to 700 nm": 20, "700 to 1350 nm": 8.0}, "mean_interband_ε2_from_800_to_2500_nm": 29}, "structure": {"cell": {"a": 13.025, "b": 5.679, "c": 4.171, "beta": 106.62}, "sites": [["Ni", "2a", 0, 0, 0], ["Ni", "4i", 0.1678, 0, 0.6451], ["Ni", "4i", 0.3385, 0, 0.3565], ["Ir", "2b", 0, 0.5, 0], ["Ga", "4h", 0, 0.237, 0.5], ["Ga", "8j", 0.1715, 0.244, 0.1573]], "relaxed_in": "r²SCAN", "starting_structure": "a calculated one from the Alexandria database"}, "ground_state": {"method": "r²SCAN", "program": "dft", "energy_above_hull_meV_per_atom": 62, "magnetic_order": "none"}, "notes_on_the_results": {"notes": ["The free electrons' plasma energy is 5.09 eV (5.5 nearly perpendicular to the ab plane, 5.1 along b and 4.6 at 7° from a). The plasmon is given for light polarised in the direction in which the crystal conducts best. That polarisation's ε₁ first rises through zero at 2.23 eV, but with an ε₂ of 12 that is too damped to count as a plasmon. The lowest zero that is sharp, or has little loss, is the plasmon at 18.58 eV.", "Up to 8 eV, the mean ε₂ of the transitions between bands has local peaks of 13 at 2.6 eV and 14 at 6.3 eV. For light polarised in the direction in which the crystal conducts best, the ε₂ of the transitions between bands is already over 1 at 0.3 eV, the lowest energy that is looked at, so no onset is given. A clear window, in which it stays under 1 just above the plasmon, is looked for only where the plasmon lies under 5 eV.", "At 633 nm, by axis, ε is −2.1 + 12i at 41° from c, −0.64 + 11i at 25° from a and 1.4 + 10i along b. Depending on the polarisation, the reflectance runs from 40 to 49%, a contrast of 9 points.", "Between 0.5 and 5 eV, a small sphere of it in water absorbs with its most prominent peak at 3.60 eV, where its cross-section for each volume is 32 μm² per μm³ and ε is 1.6 + 8.1i for the polarisation that absorbs most. The sphere's plasmon needs ε₁ near −3.5 and a small ε₂.", "From 2.57 eV to 3.21 eV, ε₁ is negative for one polarisation and positive for another, and that is the widest of several such stretches. But to count as hyperbolic it has to be larger in size than ε₂ in both, and no such range is 0.05 eV wide. Within that stretch it comes nearest at 2.80 eV, where ε is −1.2 + 12i at 43° from c and 1.2 + 11i along b."]}, "run_times": {"this_property": ["r²SCAN single point with independent-particle optics (12 atoms, 432 k-points, 173 bands, k·p interpolation between the k-points): 2.6 min on 16 vCPUs (Intel Xeon)."]}}